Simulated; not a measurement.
{"step": "CH2C(C)C(CH3)CO* + O* → CHC(C)C(CH3)CO* + OH*", "face": "Ru(10-15)", "about": "Part of a network of reactions for the thermal atomic layer deposition of Ru on itself. The slab was cut from the crystal at rev-vdW-DF2's lattice (a = 2.711, c = 4.276 Å), and is 7.2 Å thick, with its lowest 50% of atoms held. It has narrow (0001) terraces, between steps of both close-packed sorts. In rev-vdW-DF2's tests of this slab with Cl, CO and an adatom, a finer k-mesh than the energies' moved an energy of adsorption by up to 0.01 eV (0.6%), a wider cell (where the site was the same) by 0.01 eV (0.6%), and more held layers by 0.13 eV (7.0%), where the percentages are of those energies' mean size.", "method": "Plane-wave PAW DFT in our DFT code. rev-vdW-DF2 made the structures and vibrations, from starts that learned potentials proposed, and r²SCAN+rVV10, optB88-vdW and RPBE are single points on those structures. optB88-vdW is close kin to rev-vdW-DF2, so their agreement shows little, and RPBE has no dispersion, so it binds large fragments too weakly. A star marks what is adsorbed. Each fragment is alone in its cell on a clean face, where a film that grows is crowded and rough. Energies are electronic, with no zero-point energy unless they say so. The slab is Ru80, with its lowest 40 atoms held, in a cell of 1.35 nm² by 25 Å, with a dipole correction. Its k-mesh is 2×2 shifted for structures and 3×3 for energies, which are extrapolated from a Gaussian smearing of 0.2 eV. Each energy had a search for lower electronic states. rev-vdW-DF2's also tested for a magnet, and the other methods have spin only where it found one. Wavenumbers are with the slab held still, so by the reduced mass the stretch of a bond to one of its atoms is too low, by up to about half where that atom is much the lighter. Reactants and products are each at their lowest found, and apart, from runs that aren't among those timed here. Atoms count as bonded within 1.22 times the sum of their covalent radii plus 0.1 Å, and hollows of different stacking aren't told apart.", "search": "The learned potential PET-MAD began 18 scans and 40 guesses with the bonds half made, and refined the lowest, which it also tried at 24 other places. Another learned potential climbed from 32 copies of the lowest tops. A second search began from a low pose of CH2C(C)C(CH3)CO* that DFT had relaxed. DFT tried 4 of the lowest paths, and a lower one may exist. Moves between sites and conformers are taken to be faster than the step. One calculator jumped between all these structures, which is the likely cause of any warning on its trajectory's energy.", "known_errors": ["Against 15 barriers of small molecules on Ru, Rh, Ir and NiAl, derived from measurements (three are those of functionals that match molecular beams, one of them RPBE), the mean absolute error was 0.41 eV (46% of the mean size) in rev-vdW-DF2, 0.50 (55%) in r²SCAN+rVV10, 0.35 (39%) in optB88-vdW and 0.16 (18%) in RPBE. On average rev-vdW-DF2 put the 7 from the gas 0.56 eV (77%) too low, the 5 splittings on the surface 0.29 eV (31%) too low and the 3 recombinations 0.28 eV (22%) too high. In rev-vdW-DF2, 29 differences between them of over 0.2 eV (0.87 on average) were 58% off, and 86% had the right sign. So rev-vdW-DF2 missed our pass mark (0.2 eV and 25%, with differences under 50% off and 85% right in sign). RPBE met it. Trends between faces are barely tested. No measured case had a halogen, a precursor or a large ligand, or was on Mo or a silicide.", "A random 162 steps were searched again on PET-MAD alone, about three times as hard and from another seed. In rev-vdW-DF2 its top was over 0.1 eV lower (about 14% of a typical barrier) in 24, and that much higher in 11. Only 10 of the lower ones were converged saddles that lead to the products, and those were at most 0.5 eV lower.", "As a test of the program alone, VASP made r²SCAN+rVV10 single points on the same structures for 1099 steps of smaller fragments without spin. Its barriers differed from our DFT code's by a mean 0.004 eV (0.6% of their mean size), and by at most 0.03."], "outcome": "The top is a saddle that was converged on DFT's forces, with a negative curvature along its mode. DFT relaxations from its two sides gave the structures before and after it. Those could stop at 0.05 eV/Å, so either may be a shelf and no true minimum.", "top_above_the_reactants_eV": {"rev-vdW-DF2": 1.95, "r²SCAN+rVV10": 2.04, "optB88-vdW": 1.98, "RPBE": 2.11, "range": "0.16 eV, 8% of their mean size (0.09 eV without RPBE)"}, "reaction_energy_eV": {"rev-vdW-DF2": 0.62, "r²SCAN+rVV10": 0.69, "optB88-vdW": 0.54, "RPBE": 0.26, "range": "0.43 eV, 82% of their mean size (0.15 eV without RPBE)", "signs": "agree"}, "rates": {"about": "By transition-state theory, at kT/h over the highest in free energy of the top and the two sides, with no tunnelling, diffusion or count of equivalent paths. Where two fragments meet, a constant is per site, and is to be multiplied by both coverages. The adsorbate's atoms vibrate harmonically on a rigid slab, with imaginary modes and those under 50 cm⁻¹ raised to that, which understates the entropy of what is loosely bound.", "°C": [200, 300, 400], "forward": {"rev-vdW-DF2_zero_point_change_to_the_top_eV": -0.17, "rev-vdW-DF2_prefactor_over_the_top_at_300_°C_per_s": "5.9e+12", "log10_rate_constant_per_s": {"rev-vdW-DF2": [-6.2, -2.9, -0.5], "r²SCAN+rVV10": [-7.2, -3.6, -1.2], "optB88-vdW": [-6.6, -3.2, -0.7], "RPBE": [-7.9, -4.3, -1.7], "range": [1.7, 1.4, 1.2], "range_without_RPBE": [1.0, 0.7, 0.7]}}, "backward": {"rev-vdW-DF2_zero_point_change_to_the_top_eV": -0.15, "rev-vdW-DF2_prefactor_over_the_top_at_300_°C_per_s": "2.3e+11", "log10_rate_constant_per_s": {"rev-vdW-DF2": [-1.2, 1.0, 2.5], "r²SCAN+rVV10": [-1.4, 0.8, 2.4], "optB88-vdW": [-2.5, -0.1, 1.6], "RPBE": [-6.7, -3.6, -1.3], "range": [5.5, 4.6, 3.8], "range_without_RPBE": [1.3, 1.1, 0.9]}}}, "in_rev-vdW-DF2": {"apart": {"CH2C(C)C(CH3)CO*": "C to 3 Ru; C to 1 Ru (×3); C to 2 Ru; O to 2 Ru", "O*": "O to 2 Ru", "CHC(C)C(CH3)CO*": "C to 3 Ru; C to 2 Ru; C to 1 Ru; O to 1 Ru", "OH*": "O to 2 Ru"}, "along_the_path": {"before": {"eV_against_the_top_on_the_structures_mesh": -1.18, "parting_C3–H4_Å": 1.09, "forming_H4–O13_Å": 2.39, "bonded": "C to 3 Ru; C to 1 Ru (×3); C to 2 Ru; O to 2 Ru (×2)"}, "top": {"eV_against_the_top_on_the_structures_mesh": 0.0, "parting_C3–H4_Å": 1.52, "forming_H4–O13_Å": 1.18, "bonded": "C to 3 Ru; C to 1 Ru (×3); C to 2 Ru; O to 2 Ru (×2)"}, "after": {"eV_against_the_top_on_the_structures_mesh": -0.37, "parting_C3–H4_Å": 2.61, "forming_H4–O13_Å": 0.98, "bonded": "C to 3 Ru; C to 1 Ru (×3); C to 2 Ru; O to 2 Ru (×2)"}}, "at_the_top": {"bonds_to_the_slab_Å": {"C1–Ru(s)": [1.98, 2.02, 2.05], "C2–Ru(s)": [2.48], "C3–Ru(s)": [2.05], "C6–Ru(s)": [2.22], "C11–Ru(s)": [2.09, 2.17], "O12–Ru(s)": [2.14, 2.23], "O13–Ru(s)": [1.98, 2.11]}, "own_bonds_Å": {"C1–C2": 1.46, "C2–C3": 1.43, "C2–C6": 1.47, "C6–C7": 1.5, "C6–C11": 1.44, "C11–O12": 1.35, "H4–O13": 1.18}, "bader_charge_e": -1.99, "bader_charges_e": {"C1": -0.48, "C2": -0.05, "C3": -0.36, "C6": -0.09, "C7": 0.04, "C11": 0.34, "O12": -1.02, "O13": -0.94}, "work_function_eV": {"clean": 4.87, "with_it": 4.66}, "d_band_centre_of_the_bonded_atoms_when_clean_eV": -1.44, "largest_move_of_a_slab_atom_Å": 0.15, "wavenumbers_cm-1": "1389i 122 150 156 231 263 270 286 328 335 365 420 438 461 504 506 527 599 617 633 656 800 916 975 997 1064 1116 1166 1229 1261 1290 1324 1355 1423 1430 2926 2986 2990 3028", "structure_Å": "C1 0.00 0.00 -0.08; C2 0.88 0.08 1.09; C3 1.29 1.37 1.54; H4 0.63 2.66 1.08; H5 1.79 1.49 2.52; C6 1.34 -1.26 1.52; C7 1.78 -1.57 2.92; H8 2.27 -2.55 2.97; H9 0.90 -1.59 3.59; H10 2.47 -0.81 3.30; C11 1.07 -2.24 0.50; O12 1.19 -3.58 0.68; O13 0.45 3.75 0.67; Ru(s) 0.52 -1.50 -1.37; Ru(s) 0.24 1.31 -1.54; Ru(s) -1.91 -0.31 -0.63; Ru(s) 2.53 1.51 -0.08; Ru(s) 2.86 -1.17 -0.10; Ru(s) 0.77 -4.14 -1.44; Ru(s) 3.14 -3.86 -0.15; Ru(s) -0.11 3.91 -1.35; Ru(s) 2.19 4.22 -0.14"}}, "run_times": ["a search for a fragment's poses with the learned potential PET-MAD (92 atoms): 583 s on 16 vCPUs (AMD EPYC).", "a search for a step's saddles with the learned potential PET-MAD, 2 runs (93 atoms): 592 to 1,256 s each on 16 vCPUs (AMD EPYC).", "rev-vdW-DF2 search for a saddle and its ends in our DFT code, with the learned potential PET-MAD choosing the steps, 3 runs (93 atoms): 1,618 to 3,207 s each on 16 vCPUs (AMD EPYC, Intel Xeon).", "rev-vdW-DF2 relaxation of a slab in our DFT code (80 atoms): 45 s on 16 vCPUs (AMD EPYC).", "rev-vdW-DF2 single point on a slab in our DFT code, with a search for lower electronic states, 3 runs (80 to 93 atoms): 31 to 526 s each on 16 vCPUs (AMD EPYC).", "r²SCAN+rVV10 single point on a slab in our DFT code, with a search for lower electronic states, 2 runs (80 to 93 atoms): 170 to 193 s each on 16 vCPUs (AMD EPYC).", "optB88-vdW single point on a slab in our DFT code, with a search for lower electronic states, 2 runs (80 to 93 atoms): 45 to 158 s each on 16 vCPUs (AMD EPYC, Intel Xeon).", "RPBE single point on a slab in our DFT code, with a search for lower electronic states, 2 runs (80 to 93 atoms): 39 to 85 s each on 16 vCPUs (AMD EPYC, Intel Xeon).", "searches for saddles and their ends with a learned potential, and not DFT (93 atoms): 16 s on one shared H100.", "rev-vdW-DF2 force constants of an adsorbate by finite differences in our DFT code, 3 runs (93 atoms): 575 to 1,082 s each on 16 vCPUs (AMD EPYC, Intel Xeon)."]}